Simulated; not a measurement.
{"formula": "Ba2GdInTe5", "space_group": "Cmc2_1", "property": "relaxed structure and ground state", "method": {"name": "HSEsol", "program": "dft", "in_general": "The crystal is relaxed with density functional theory in a plane-wave PAW code, using HSEsol, a hybrid of PBEsol with a quarter of exact exchange at short range, with spin. DFT starts from a learned potential's guess (PET-MAD or PET-OMat) where that lies near the starting structure, and from the starting structure too where the guess goes far. A few collinear magnetic orders are tried wherever a moment survives, and the relaxation keeps the starting symmetry unless such an order lowers it. All this is at 0 K, for perfectly ordered crystals, without zero-point energy, spin–orbit coupling, a Hubbard U or long-range dispersion forces. Here r²SCAN relaxes each crystal first and searches its magnetic orders. HSEsol then relaxes it again on a coarser k-mesh, and its energy is corrected to the usual mesh by the change that r²SCAN shows between the two. In HSE06, where we tested it, that leaves an error of about 2 meV per atom in an insulator, and up to 20 in a metal. Where both functionals give a crystal no moments and a gap of over 0.15 eV, and r²SCAN shows that the coarser mesh displaces its structure, that is corrected in the same way.", "caveats": ["Spin–orbit coupling, which is left out, may narrow this gap. In our tests on 257 tellurides, pooled over methods from PBE and r²SCAN to hybrids and G₀W₀, it took 0.2 eV off the gap in the median, and up to 0.6.", "HSEsol keeps HSE06's screening length, which HSE06's authors chose partly by its agreement with 13 solids' measured band gaps, and this crystal may have been among them."]}, "structure": {"cell": {"a": 4.523, "b": 20.11, "c": 14.068}, "sites": [["Ba", "4a", 0, 0.1187, 0], ["Ba", "4a", 0, 0.1299, 0.3659], ["Gd", "4a", 0, 0.2086, 0.6641], ["In", "4a", 0, 0.4436, 0.2465], ["Te", "4a", 0, 0.0481, 0.6294], ["Te", "4a", 0, 0.2917, 0.0189], ["Te", "4a", 0, 0.3105, 0.3188], ["Te", "4a", 0, 0.3572, 0.6809], ["Te", "4a", 0, 0.4959, 0.919]], "relaxed_in": "HSEsol", "starting_structure": "a measured one from the Crystallography Open Database", "before_relaxation": {"space_group": "Cmc2_1", "cell": {"a": 4.501, "b": 20.064, "c": 14.078}, "sites": [["Ba", "4a", 0, 0.1191, 0], ["Ba", "4a", 0, 0.1308, 0.3674], ["Gd", "4a", 0, 0.2091, 0.6648], ["In", "4a", 0, 0.4442, 0.2483], ["Te", "4a", 0, 0.0499, 0.631], ["Te", "4a", 0, 0.292, 0.0218], ["Te", "4a", 0, 0.3097, 0.3166], ["Te", "4a", 0, 0.3562, 0.6818], ["Te", "4a", 0, 0.4959, 0.9207]]}}, "values": {"volume_Å3_per_atom": 35.54, "density_g_per_cm3": 6.15, "formation_energy_eV_per_atom": -1.523, "band_gap_eV": 1.31, "least_direct_gap_eV": 1.31, "magnetic_order": "ferromagnetic", "net_spin_moment_μB_per_formula_unit": 7.0, "largest_atomic_spin_moment_μB": 7.04}, "measured": ["The calculation began from the structure of COD 4330903 (Yin et al., Inorganic Chemistry, 2012, doi:10.1021/ic301655e)."], "notes_on_the_results": {"notes": ["Relaxed Ba₂GdInTe₅: space group Cmc2_1, 18 atoms in the primitive cell, 35.54 Å³ per atom, 6.15 g/cm³", "Neighbours: Ba1 and Ba2 have 8 Te at 3.44 to 4.06 Å. Gd has 6 Te at 3.00 to 3.26 Å [GdTe₆ octahedron, angles 84 to 96°]. In has 4 Te (1 at 2.71, 2 at 2.80 and 1 at 2.86 Å) [InTe₄, with angles of 96, 105, 108 and 120°]. Te1 has 2 In at 2.80 Å (108° apart), 1 Gd at 3.26 Å and 2 Ba at 3.82 and 4.06 Å. Te2 has 2 Gd at 3.05 Å (96° apart) and 3 Ba (1 at 3.49 and 2 at 3.50 Å). Te3 has 1 In at 2.86 Å, 2 Gd at 3.16 Å and 3 Ba at 3.69 Å. Te4 has 1 Gd at 3.00 Å and 4 Ba (2 at 3.44 and 2 at 3.46 Å). Te5 has 1 In at 2.71 Å and 4 Ba (2 at 3.48 and 2 at 3.54 Å). The shortest Gd–In distance is 3.98 Å.", "Formation energy: −1.523 eV per atom, from bcc Ba (space group Im-3m), ferromagnetic hcp Gd (space group P6_3/mmc), tetragonal In (space group I4/mmm) and trigonal Te (space group P3_121).", "Magnetism: undecided, since HSEsol can't rank its best parallel and opposed orders. The results here are for the one that is ferromagnetic, with a net moment of 7.00 μB per formula unit (μ₀M = 0.255 T). The moments within atomic spheres, whose radii are about 0.4 of each atom's shortest bond and so grow with it, are Gd 7.04 μB. r²SCAN searched the magnetic orders from seven collinear starts, and its best with opposed spins was then relaxed in HSEsol too. In HSEsol that lies 4.9 meV per Gd above parallel spins, give or take 36 on these k-meshes, which is too little to rank them. r²SCAN favours opposed spins, so an order that wasn't run in HSEsol may lie lower than either. So that difference isn't given as the energy between orders. In r²SCAN itself, the best order with opposed spins lies 0.7 meV per Gd below parallel spins.", "r²SCAN had relaxed the crystal to 37.39 Å³ per atom.", "Band gap (HSEsol): 1.31 eV, direct, at Γ. Both edges belong to the majority spin. Spin–orbit coupling, which is left out, may narrow this gap. In our tests on 257 tellurides, pooled over methods from PBE and r²SCAN to hybrids and G₀W₀, it took 0.2 eV off the gap in the median, and up to 0.6. On this structure r²SCAN's gap is 1.04 eV, and direct."]}, "run_times": {"this_calculation": ["The learned potential PET-OMat, first guess at the structure, which DFT may not use (18 atoms): 18 s on 4 vCPUs (AMD EPYC).", "r²SCAN single point, 10 runs (spin-polarised): from 20 s (36 atoms, 2 k-points) to 3.2 min (36 atoms, 6 k-points, light settings) on 4 vCPUs (AMD EPYC), summing to 8.8 min.", "r²SCAN single point, 5 runs (spin-polarised): from 17 s (36 atoms, 5 k-points, light settings) to 59 s (36 atoms, 36 k-points) on 16 vCPUs, summing to 3.2 min.", "r²SCAN relaxation, 4 runs (spin-polarised): from 41 s (18 atoms, 20 k-points, 7 steps) to 5.4 min (36 atoms, 40 k-points, 3 steps) on 16 vCPUs, summing to 8.6 min.", "HSEsol single point, 4 runs (spin-polarised): from 3.1 min (18 atoms, 10 k-points) to 9.4 min (36 atoms, 2 k-points) on 32 vCPUs (AMD EPYC), summing to 23 min.", "HSEsol single point (18 atoms, 10 k-points, spin-polarised): 3.4 min on 16 vCPUs (AMD EPYC).", "PBEsol+U single point, 3 runs (spin-polarised): from 12 s (18 atoms, 5 k-points) to 53 s (36 atoms, 3 k-points) on 4 vCPUs (AMD EPYC), summing to 99 s.", "HSEsol relaxation, 2 runs (spin-polarised): 21 min (18 atoms, 10 k-points, 7 steps) and 39 min (36 atoms, 2 k-points, 8 steps) on 32 vCPUs (AMD EPYC).", "r²SCAN single point with band energies, 2 runs (18 atoms, 81 k-points, spin-polarised): 30 s (bands at 4 k-points) and 64 s (bands at 26 k-points) on 16 vCPUs (AMD EPYC).", "HSEsol single point with band energies (18 atoms, 10 k-points, bands at 2 k-points, spin-polarised): 6.3 min on 16 vCPUs (AMD EPYC).", "Together these used 51 vCPU-hours."]}}